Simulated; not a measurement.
{"property": "binding of a point defect to a dislocation", "host": "Ge", "host_structure": "diamond-cubic", "dislocation": "90° Shockley partial", "burgers_vector": "1/6⟨112⟩, 2.32 Å long", "line": "⟨110⟩", "glide_plane": "{111}", "form": "glide set, with the double-period reconstruction", "defect": "S in place of Ge", "series": ["Substitutes for Ge, and its vacancy, at the 90° Shockley partial (double period) in Ge, by defect", "S in place of Ge at the dislocations of Ge, by dislocation", "Substitutional S at the 90° Shockley partial (double period) in diamond-cubic elements, by host"], "definition": "The defect's energy in the perfect crystal less that at its best place found at the core, each over the same cell without it, so that a positive value means attraction. The defect is defined by the atoms added and removed, and may take any shape. The main value has the Fermi level at the middle of each method's own gap, and on each side the charge that HSE06 makes stable there, among those found. The cores' own bands keep their filling.", "cell": "A periodic cell of 576 atoms, 16.1 Å long along the line, has two straight dislocations of opposite sign, joined by a ribbon of intrinsic stacking fault. Each lies 20 Å from the nearest other, and the cell was strained to cancel its mean stress, except along the line. One dislocation takes the defect.", "method": "Plane-wave PAW DFT in our DFT code, at 0 K, with no vibrations or spin–orbit coupling. Every run has a cutoff of 330 eV (the middle of its fade, and below the program's default for many elements), with our DFT code's larger frozen core for Ge, and Gaussian smearing of 0.01 eV. r²SCAN relaxed the structures, at its own lattice. The values in HSE06 and a dielectric-dependent r²SCAN hybrid (5.6% exact exchange, which is 1/ε∞ in r²SCAN) are single points on those. Each supercell's energy follows our DFT code's search for lower electronic states, magnetic ones included. The reference is a perfect supercell of 576 atoms with the same length along the line. Forces are under 0.02 eV/Å, at the k-point (¼, ¼, ¼). Charged cells have Kumagai and Oba's correction, with r²SCAN's static permittivity (a mean of 17.7), and the two cells are aligned by the potential at the atoms farthest from the cores. A charge counts only where our own test finds its carriers bound to the defect, and not spread through the cell or along a core. A carrier that only a hybrid's own relaxation would trap is missed.", "search": "At the core the learned potential PET-MAD made 79 relaxations, from unlike sites and from random leaps. At each charge of the main search another learned potential relaxed 59 starts. DFT relaxed 15 structures: the lowest of those and some sites picked for their strain or bonding, and at other charges its own lowest. The perfect crystal was searched likewise, with 9 in DFT.", "known_errors": "This kind of calculation missed its small check against measurements. In Si, r²SCAN binds neutral O 44% and neutral B 90% more strongly than measured, and neutral Au 53% more weakly, though measurements average over sites. A weaker check of sites, mostly against images of nitride alloys, passed with 9 of 10: in eight cases in GaN, AlN and diamond (four from one experiment) r²SCAN puts the solute on the observed side of the core, as its size alone would, and in GaN it picks the dislocation that gathers more Al, but not the one that gathers more Mg. Binding energies in other hosts, and the charge levels, are unchecked. In 15 repeats, a cell with 1.8 times the atoms changed r²SCAN's binding by 0.025 eV (3%) on average, and by up to 0.08 eV (20%) for a charged dopant in GaAs. In 5, a longer line changed it by 0.016 eV (1%) on average. In 29 random cases, two searches from different seeds, one twice as wide and neither with exchanges of atoms, gave main values within 0.05 eV in 25. For a vacancy and an interstitial in SiC they differed by 0.6 and 0.7 eV (19 and 66%). In 6 cases the energy at some charge differed by over 0.1 eV, so the other charges and the levels are less sure. On 67 bindings in 14 semiconductors, r²SCAN in VASP differed by 0.024 eV (2%) on average, and at most by 0.18 eV (43%), for Cu in InP. That leaves out five in which VASP ended in another spin state, and those in which it gave no value. In 58 tests of r²SCAN, PBEsol and RPBE on small cells, these settings gave forces within 0.5% of those at 600 eV with the default cores.", "doubts": ["Some of these results are doubtful; see the notes after them."], "charge": {"at_the_core": 0, "in_the_perfect_crystal": 1}, "binding_energy_eV": {"r²SCAN": 1.42, "HSE06": 1.49, "dielectric-dependent r²SCAN hybrid": 1.45}, "agreement": "All find attraction. They span 0.07 eV, or 5% of their mean size.", "by_charge": {"+2": {"r²SCAN at the core": "3 Ge at 2.39–2.48 Å, 0.0 μB, but not stable while the clean core is neutral, so the core itself may hold these carriers", "r²SCAN in the perfect crystal": "4 Ge at 2.53 Å, 0.0 μB"}, "+1": {"r²SCAN at the core": "3 Ge at 2.40–2.46 Å, 1.0 μB, and metastable, as freeing carriers to a band gains 0.47 eV", "r²SCAN in the perfect crystal": "4 Ge at 2.54–2.56 Å, 1.0 μB"}, "0": {"r²SCAN at the core": "3 Ge at 2.31–2.70 Å, 0.0 μB", "r²SCAN in the perfect crystal": "3 Ge at 2.39 Å, 0.0 μB", "binding_eV": {"r²SCAN": 1.55, "HSE06": 1.54}}, "−1": {"r²SCAN at the core": "3 Ge at 2.29–2.71 Å, 1.0 μB", "r²SCAN in the perfect crystal": "leaves electrons in a band"}, "−2": {"r²SCAN at the core": "not calculated", "r²SCAN in the perfect crystal": "3 Ge at 2.27–2.76 Å, 0.0 μB, and metastable, as freeing carriers to a band gains 0.75 eV"}}, "charge_levels": {"about": "Transitions between the charges that count, in eV above the perfect crystal's valence edge, so with no shallow, hydrogen-like ones. HSE06 has only the charges that r²SCAN makes stable in or near its gap, at the core or in the crystal. The core's are given only within the window in which the clean core stays neutral, as judged by the clean array's bands and by opening a bond to trap two carriers.", "r²SCAN": {"crystal's_gap": 0.34, "in_the_perfect_crystal": {"+2/+1": 0.09, "+1/0": 0.31}, "window": [0.02, 0.24], "at_the_core": "none found", "binding_eV_with_the_Fermi_level_at_the_window's_ends": [1.19, 1.48]}, "HSE06": {"crystal's_gap": 0.77, "in_the_perfect_crystal": {"+2/+1": 0.33, "+1/0": 0.44}, "window": [0.04, 0.61], "at_the_core": {"0/−1": 0.54}, "binding_eV_with_the_Fermi_level_at_the_window's_ends": [0.86, 1.62]}}, "by_place": {"about": "r²SCAN's binding at each unlike place that it relaxed, with the charge 0 there and in the perfect crystal. It leaves out 1 where the defect didn't hold that charge or the other dislocation changed, which may be lower.", "columns": ["x from the core's middle (Å)", "y", "the clean site's volume (% over the crystal's)", "nearest atoms", "binding (eV)"], "rows": [[0.3, -0.8, 1.5, "3 Ge at 2.31–2.70 Å", 1.55], [-0.1, -0.7, 0.6, "3 Ge at 2.30–2.72 Å", 1.55], [2.7, -0.7, 3.1, "4 Ge at 2.37–2.94 Å", 1.13], [-3.0, -0.6, 4.0, "4 Ge at 2.41–2.85 Å", 0.94], [3.0, 3.8, 7.2, "3 Ge at 2.40–2.43 Å", 0.64], [-9.2, 9.5, 0.2, "4 Ge at 2.52–2.56 Å", 0.04, "between the dislocations"]]}, "structures_in_r²SCAN": {"about": "Of the main states. Atoms are given in Å from the guest, with z along the line, and at the core y normal to {111}. The crystal's nearest neighbours are 2.46 Å apart. A Löwdin charge depends on its basis, and suits only a comparison of the two places.", "clean_core": {"period_ang": 8.03, "in_8.03_ang_of_line": {"rings_of_3_4_5_or_7_atoms": {"5": 4, "7": 8}, "atoms_without_their_four_usual_neighbours": {}}, "shortest_and_longest_bonds_ang": {"Ge–Ge": [2.4, 2.58]}, "least_and_greatest_bond_angle_deg": [94, 134]}, "at_the_core": {"ang_from_the_core's_middle": 0.8, "side": "the extra half-plane's (compressed)", "clean_site's_Voronoi_volume_percent_over_the_crystal's": 1.5, "clean_site's_neighbours": {"Ge": 4}, "electron's_potential_energy_at_the_clean_site_over_the_far_atoms'_eV": 0.01, "nearest_atoms": "3 Ge at 2.31–2.70 Å", "ang_off_its_site": 1.15, "host_atoms_that_moved_over_0.3_bonds": 0, "Lowdin_charge_e": -0.21, "moment_added_to_the_cell_muB": 0.0, "atoms": ["S 0.00 0.00 0.00", "Ge -0.94 1.02 -1.84", "Ge -0.19 -2.31 0.08", "Ge -0.01 0.97 2.52", "Ge 2.53 0.27 2.01", "Ge 2.71 0.11 -2.24", "Ge 0.49 0.06 -3.49", "Ge -2.79 0.27 2.19", "Ge 3.59 1.05 -0.07", "Ge -3.27 0.27 -1.91", "Ge 0.95 -3.19 -1.89", "Ge 0.89 -3.04 2.17", "Ge -0.33 3.46 -1.82", "Ge -2.48 -3.05 0.11", "Ge -0.18 3.47 2.18", "Ge -4.13 1.11 0.21", "Ge 3.11 -2.15 2.08", "Ge 3.18 -2.27 -1.95"]}, "in_the_perfect_crystal": {"nearest_atoms": "4 Ge at 2.54–2.56 Å", "ang_off_its_site": 0.01, "host_atoms_that_moved_over_0.3_bonds": 0, "Lowdin_charge_e": -0.09, "moment_added_to_the_cell_muB": 1.0, "guest's_Hirshfeld_moment_muB": 0.06, "charge_correction_eV": 0.05, "atoms": ["S 0.00 0.00 0.00", "Ge -2.39 -0.85 0.00", "Ge 1.20 -0.85 -2.07", "Ge 0.00 2.54 0.00", "Ge 1.21 -0.85 2.09", "Ge -0.02 0.02 -4.02", "Ge 1.15 -3.30 -1.99", "Ge 3.50 0.02 -1.99", "Ge -3.47 0.01 2.03", "Ge -3.48 0.02 -2.03", "Ge -2.30 -3.30 0.00", "Ge -1.17 3.28 -2.03", "Ge -1.17 3.27 2.03", "Ge 2.35 3.27 0.00", "Ge 1.16 -3.30 2.00", "Ge -0.02 0.01 4.03", "Ge 3.50 0.01 2.00"]}}, "notes_on_the_results": {"doubts": ["Our DFT code warned of gap_may_close in HSE06 and the dielectric-dependent r²SCAN hybrid."]}, "run_times": ["r²SCAN relaxation of the host alone in the dipole's cell, with a search for lower electronic states, in our DFT code (576 atoms): 376 s on 32 vCPUs (AMD EPYC).", "a search of a defect's sites and shapes, with the learned potential PET-MAD, 2 runs (576 atoms): 204 to 282 s each on 16 vCPUs (AMD EPYC).", "r²SCAN relaxation of the defect in the dipole's cell, with a search for lower electronic states, in our DFT code, 15 runs (576 atoms): 30 to 70 s each on one H100.", "relaxations with a learned potential, and not DFT, 10 runs (576 atoms): 3 to 13 s each on one shared H100.", "HSE06 single point of the defect in the dipole's cell, with a search for lower electronic states, in our DFT code, 3 runs (576 atoms): 53 to 54 s each on one H100.", "HSE06 single point of the host alone in the dipole's cell, with a search for lower electronic states, in our DFT code (576 atoms): 48 s on one H200.", "r²SCAN relaxation of carriers that the clean core traps, in the dipole's cell, with a search for lower electronic states, in our DFT code, 2 runs (576 atoms): 417 to 443 s each on 32 vCPUs (AMD EPYC).", "dielectric-dependent r²SCAN hybrid single point of the defect in the dipole's cell, with a search for lower electronic states, in our DFT code (576 atoms): 67 s on one H100.", "dielectric-dependent r²SCAN hybrid single point of the host alone in the dipole's cell, with a search for lower electronic states, in our DFT code (576 atoms): 61 s on one H200.", "r²SCAN relaxation of the host alone in the perfect supercell, with a search for lower electronic states, in our DFT code (576 atoms): 359 s on 32 vCPUs (AMD EPYC).", "r²SCAN relaxation of the defect in the perfect supercell, with a search for lower electronic states, in our DFT code, 9 runs (576 atoms): 28 to 115 s each on one H100.", "HSE06 single point of the defect in the perfect supercell, with a search for lower electronic states, in our DFT code, 4 runs (576 atoms): 50 to 55 s each on one H100.", "HSE06 single point of the host alone in the perfect supercell, with a search for lower electronic states, in our DFT code (576 atoms): 46 s on one H200.", "dielectric-dependent r²SCAN hybrid single point of the defect in the perfect supercell, with a search for lower electronic states, in our DFT code (576 atoms): 62 s on one H100.", "dielectric-dependent r²SCAN hybrid single point of the host alone in the perfect supercell, with a search for lower electronic states, in our DFT code (576 atoms): 62 s on one H200."]}